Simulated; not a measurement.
{"material": "amorphous Ti₇₄Nb₂₀Pb₆ oxide", "nominal_atomic_percent": {"Nb": 6.58, "O": 67.11, "Pb": 1.97, "Ti": 24.34}, "how_its_cells_were_made": "The learned potential PET-MAD-S 1.6 cooled 6 melts of about 99 atoms (starting temperature 2900 to 3200 K) at 65 to 70 K/ps, with its pressure corrected to DFT's, to 45% of their starting temperature, and then to 300 K in a few ps. VASP, in r²SCAN+rVV10 without spin, then relaxed each glass's atoms and volume at 0 K. Springs kept the hot anions from pairing. So fast a quench leaves more disorder than a real glass has, and the composition may really crystallise or unmix.", "cell": "Number 1 of 6. One cell's values scatter about the glass's.", "atoms_in_the_cell": {"Nb": 6, "O": 65, "Pb": 2, "Ti": 24}, "structure": {"method": "A learned potential's quench, last relaxed in r²SCAN+rVV10 by our DFT code.", "cubic_cell_side_angstrom": 10.477, "positions_angstrom": {"Nb": [[3.65, 0.8, 7.56], [3.24, 2.74, 2.73], [9.27, 4.41, 4.27], [0.11, 8.88, 9.0], [9.46, 8.39, 4.32], [3.67, 7.69, 8.46]], "O": [[6.6, 4.59, 10.46], [8.49, 1.66, 9.05], [5.15, 3.38, 2.11], [4.45, 4.64, 6.72], [9.47, 7.66, 8.12], [6.58, 2.96, 4.91], [10.37, 2.87, 7.43], [0.08, 4.46, 2.68], [5.29, 8.23, 4.2], [6.07, 10.31, 1.68], [10.37, 6.3, 4.23], [0.93, 4.86, 0.03], [0.77, 2.55, 9.74], [7.77, 4.85, 3.35], [0.48, 8.86, 3.16], [8.91, 10.33, 1.63], [4.03, 7.23, 0.13], [8.95, 2.88, 0.76], [2.53, 6.01, 9.04], [6.58, 7.56, 0.54], [8.12, 7.87, 2.7], [7.45, 1.84, 2.72], [5.96, 5.72, 4.93], [7.32, 9.74, 10.15], [1.9, 8.44, 8.96], [2.27, 3.92, 7.58], [2.81, 0.66, 9.21], [2.07, 10.04, 1.35], [10.12, 10.22, 7.64], [8.92, 10.16, 4.53], [1.29, 2.17, 1.81], [0.42, 5.7, 7.34], [2.7, 7.18, 6.7], [4.95, 6.15, 8.59], [4.06, 4.74, 0.08], [5.68, 5.94, 2.42], [3.4, 9.59, 6.79], [0.26, 0.15, 9.99], [6.49, 2.07, 10.42], [7.89, 7.54, 5.14], [5.61, 0.82, 7.77], [4.41, 2.14, 6.17], [8.82, 4.99, 6.0], [5.03, 7.75, 6.73], [2.16, 1.63, 6.65], [1.83, 4.97, 5.05], [4.2, 8.84, 1.95], [4.75, 9.12, 9.15], [3.49, 2.04, 0.8], [4.08, 1.19, 3.19], [2.6, 4.66, 2.14], [3.11, 9.62, 4.15], [9.42, 2.57, 4.48], [0.22, 8.21, 5.77], [9.81, 8.19, 0.15], [4.36, 2.89, 8.89], [1.78, 6.99, 1.77], [6.9, 3.58, 7.92], [2.51, 7.22, 4.17], [6.28, 0.15, 4.43], [4.11, 3.85, 4.24], [7.72, 1.28, 6.39], [2.05, 2.6, 4.28], [7.23, 6.47, 7.71], [9.16, 4.67, 9.0]], "Pb": [[7.19, 9.65, 7.78], [0.78, 0.82, 4.97]], "Ti": [[7.76, 3.41, 9.53], [1.82, 0.97, 0.29], [0.64, 4.09, 8.49], [5.58, 5.98, 0.62], [2.97, 3.33, 5.8], [1.54, 5.69, 3.29], [5.76, 6.06, 6.78], [7.75, 1.23, 4.5], [2.21, 8.71, 2.63], [8.93, 5.93, 7.63], [5.86, 4.16, 3.67], [0.16, 3.45, 1.07], [1.14, 6.56, 5.92], [2.5, 5.84, 0.47], [7.69, 1.12, 1.15], [10.14, 1.38, 8.54], [3.79, 4.59, 8.47], [4.94, 2.98, 0.2], [6.27, 2.33, 6.74], [8.31, 8.76, 0.95], [3.66, 8.25, 5.32], [5.34, 8.95, 0.46], [5.0, 10.08, 3.25], [6.69, 7.09, 3.81]]}}, "density": {"method": "The volume that VASP's r²SCAN+rVV10 gave after the learned potential's quench.", "known_error": "It was 4% from the measured density (root mean square) in 45 oxide glasses and dense films.", "g_per_cm3": 4.56}, "thermal_conductivity": {"method": "Calculated by the harmonic theory of Allen and Feldman, in r²SCAN+rVV10 without spin, by our plane-wave PAW DFT code. That relaxed the cell's atoms again at its volume, to 0.003 eV/Å, and found its force constants by perturbation theory, at 500 eV and Γ. They were interpolated to 4×4×4 wavevectors, with the long-ranged forces of the Born charges. A mode's diffusivity sums its couplings to the others by the heat flux, and we gave that sum's delta function a Gaussian's standard deviation of 1.2 meV, which is four spacings of the lower half of the modes. The modes have Bose–Einstein statistics, and the structure is frozen at every temperature. Anharmonicity, the long free paths of sound waves, any electrons' heat and a film's interfaces are left out.", "known_error": "It usually reads low, and it failed its check on films. For about 55 bulk oxide glasses at room temperature, it gave a median 0.8 of the measured value, and 0.65 to 1.1 for eight in ten. About a quarter of those were measured as diffusivities, which we multiplied by our own heat capacities. For 19 oxide and nitride films the median was 0.8 too, but that range was 0.5 to 1.6, and it predicted the changes between one laboratory's films no better than assuming none. In–Zn and In–Ga–Zn oxides read 0.45 to 0.75, and no oxide of Hf or Zr could be checked. Other temperatures are nearly unchecked, and the cold values can be much lower still, as Si₃N₄'s was at 100 K.", "cautions": ["Some of these results are doubtful; see the notes after them."], "at_300_k_w_per_m_k": 1.07, "along_x_y_and_z_at_300_k_w_per_m_k": [0.999, 1.07, 1.14], "by_temperature_w_per_m_k": {"100 K": 0.485, "150 K": 0.71, "200 K": 0.872, "250 K": 0.988, "300 K": 1.07, "400 K": 1.17, "500 K": 1.23, "600 K": 1.27}, "notes_on_the_results": {"cautions": ["In this cell, some interpolated modes away from Γ are imaginary, and are left out."]}}, "dielectric_response": {"method": "Perturbation theory in r²SCAN+rVV10 by our DFT code, on a shifted 2×2×2 mesh, with the ions' part from the harmonic modes at Γ. One soft mode can dominate that part in a cell.", "known_error": "These weren't themselves checked against measurements. In 356 oxide cells both constants were a median 2% above those of a method in VASP, whose static constant erred by about 25% against measured oxides. That one was 1.6 to 1.8 times too high for five of nine films with much La or Zr, and only 0.4 to 0.6 of the four highest measured constants, those of Nb₂O₅, SrTa₂O₆, LaLuO₃ and a bismuth borate.", "electronic_dielectric_constant": 5.6, "static_dielectric_constant": 33.2, "mean_born_charges_e": {"Nb": 6.43, "O": -2.67, "Pb": 3.51, "Ti": 5.34}}, "run_times": ["r²SCAN+rVV10 relaxation, perturbation theory with a field and Allen–Feldman sums in our DFT code (97 atoms): 611 s on 16 vCPUs (AMD EPYC)."]}